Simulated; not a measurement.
{"formula": "In12Ga2Sn5", "space_group": "C2/m", "property": "orbital make-up of the electronic states", "method": {"name": "r²SCAN, with Löwdin's projections of the states", "program": "our DFT code", "known_error": "In our tests on 61 crystals, our DFT code and VASP agreed within 0.05 eV on a centre and 1 point on a share nine times in ten, but another choice of orbitals often changes a share by 10 to 60% of itself, and typically moves a centre by 0.1 eV, or by 0.3 for an early metal's d and 0.7 for a metal's p."}, "notes": ["Our DFT code projects the states on free atoms' orbitals, made orthogonal by Löwdin's method, and our own script averages over energy, so counts and shares are approximate.", "A shell's centre is the mean energy of the middle 80% of its filled states, over all its element's atoms, and its marks are the means around their 10% and 90% points. Its count includes its share of the bonds, so a formally empty shell has one too.", "Energies are from the Fermi level, and states are counted down to −17 eV. A shell may have gaps between its marks, so its centre is a mean and needn't be a level. Weight in a distant band can pull a mark far out, and the centre too.", "Densities of states are of both spins, and are converged to about 5%, except beside narrow peaks and in dips. Those at the Fermi level are averaged over about 0.1 eV, so beside a steep edge they take in its tail.", "The rest of the states lies in shells that aren't named, such as most elements' outer s, or in no orbital, as between the atoms.", "These states are calculated without spin–orbit coupling, which would split In 5p and Sn 5p.", "The remaining notes are on the crystal's structure and ground state.", "r²SCAN puts grey tin, the reference for Sn, about 0.1 eV per atom too far below white tin, the metal (against the real difference in Mehl et al., arXiv:2010.07168). So a metal's formation energy can be about 0.1 eV too high for each Sn atom, as our fit to measured intermetallics also finds, with a wide scatter. That changes its energy above the hull only where elemental Sn is a competing phase."], "structure": {"cell": {"a": 15.967, "b": 7.233, "c": 8.91, "beta": 98.83}, "sites": [["In", "4i", 0.04, 0, 0.1871], ["In", "4i", 0.475, 0, 0.3096], ["In", "8j", 0.1475, 0.2747, 0.4811], ["In", "8j", 0.1617, 0.2098, 0.8789], ["Ga", "4g", 0, 0.3142, 0], ["Sn", "2c", 0, 0, 0.5], ["Sn", "4i", 0.2335, 0, 0.2724], ["Sn", "4i", 0.3472, 0, 0.8428]], "relaxed_in": "r²SCAN", "starting_structure": "a calculated one from the Alexandria database"}, "values": {"filled_shells": {"In 5s": {"electrons_per_atom": 1.3, "centre_eV": -4.62, "lower_mark_eV": -8.5, "upper_mark_eV": -1.1}, "In 5p": {"electrons_per_atom": 1.7, "centre_eV": -3.67, "lower_mark_eV": -8.6, "upper_mark_eV": -0.6}, "Ga 4s": {"electrons_per_atom": 1.2, "centre_eV": -6.02, "lower_mark_eV": -10.0, "upper_mark_eV": -1.6}, "Ga 4p": {"electrons_per_atom": 2.1, "centre_eV": -3.97, "lower_mark_eV": -8.5, "upper_mark_eV": -0.8}, "Sn 5s": {"electrons_per_atom": 1.5, "centre_eV": -6.65, "lower_mark_eV": -9.5, "upper_mark_eV": -2.1}, "Sn 5p": {"electrons_per_atom": 2.4, "centre_eV": -2.95, "lower_mark_eV": -7.0, "upper_mark_eV": -0.6}}, "states_at_the_fermi_level_per_eV_per_atom": 0.47, "mean_states_per_eV_per_atom_in_ranges_from_the_fermi_level": {"−1.5 to 0 eV": 0.45, "−0.3 to 0 eV": 0.44, "0 to 0.3 eV": 0.42, "0 to 1.5 eV": 0.46}, "shares_at_the_fermi_level_percent": {"In 5p": 43, "Sn 5p": 23, "In 5s": 18, "Ga 4p": 6, "Sn 5s": 5, "Ga 4s": 2, "the rest": 2}, "states_at_the_fermi_level_per_eV_per_atom_of_its_element": {"In 5s": 0.13, "In 5p": 0.32, "Ga 4s": 0.096, "Ga 4p": 0.27, "Sn 5s": 0.083, "Sn 5p": 0.42}}, "ground_state": {"method": "r²SCAN", "program": "our DFT code", "energy_above_hull_meV_per_atom": 91, "magnetic_order": "none"}, "notes_on_the_results": {"notes": ["Within 1.5 eV of the Fermi level the density of states, per eV and atom and averaged over about 0.1 eV, is highest (0.53) at the upper end of that range. Within 1.5 eV of the Fermi level it is lowest (0.40) at +0.40 eV."]}, "run_times": {"this_property": ["Our DFT code, r²SCAN single point with density of states (19 atoms, 144 k-points, 800-point k-mesh for the density of states): 2.7 min on 16 vCPUs (Intel Xeon)."]}}